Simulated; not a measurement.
{"formula": "Bi6ZnO7(PO4)2", "space_group": "C2", "property": "point defect", "of": {"defect": "Al on Zn's site"}, "method": {"name": "r²SCAN supercell at one k-point, searched from several starting structures in PBEsol, corrected for its size, and set against HSE06's band edges", "program": "VASP 6.6.1, with our DFT code for the band edges and the permittivity, and pydefect 0.10.1 for the correction", "known_error": "Twenty donors' levels were 0.15 eV from measured ones on average, but the seven deeper than 0.1 eV were 0.4 off and the worst 1.4; formation energies were 0.5 eV off for Schottky and Frenkel pairs, nearly all in halides, and a like calculation of neutral oxygen vacancies was 0.8 eV off."}, "notes": ["Charges from +1 to −1 were calculated, in a supercell of 144 atoms whose images lie 11.2 Å apart. There, at one mean-value k-point, away from Γ, VASP relaxed eleven defect structures with PBEsol, and then, with r²SCAN, the best at each charge that the defect held. A relaxation stops, often at its first step in the second functional, once it is predicted to gain under 4 meV more in the first or 8 meV in the second, and that gain is counted. One that runs out of steps may have up to 50 meV left. The size correction (after Kumagai and Oba) uses a static permittivity of 20 to 38 by axis.", "Only the nearest neighbours are listed, so longer bonds may be left out. In such a compound of Bi, HSE06's gap may be too wide as well as too narrow, and the levels' depths err with it. The edges' error also passes into the formation energies of charged states, and of those with a shallow or localised carrier.", "The remaining notes are on the crystal's structure and ground state.", "With spin–orbit coupling a gap in r²SCAN is usually too narrow, so it needn't be nearer the real one than the gap without."], "caution": "Some of these results are doubtful; see the notes after them.", "values": {"host_band_gap_eV": 4.06, "stable_charges": null, "transition_levels": [{"charges": "+1/0", "above_valence_band_eV": null, "below_conduction_band_eV": null}, {"charges": "0/-1", "above_valence_band_eV": null, "below_conduction_band_eV": null}], "formation_energy_with_fermi_level_at_valence_band_top_eV": {"+1": -2.86, "0": null, "-1": 5.09}, "formation_energy_with_fermi_level_in_mid_gap_eV": -0.83, "growth_for_these_energies": {"favours_the_defect": "most", "chemical_potentials_from_elements_at_0_K_eV": {"Al": -5.05, "Zn": -1.47}, "in_equilibrium_with": ["elemental Bi", "solid Bi₃O₃(PO₄) (structure by analogy)", "solid Bi₂Al₄O₉ from the Materials Project", "solid BiPO₄ from the Materials Project"]}, "unpaired_electrons": {"+1": 0, "0": 1, "-1": 0}}, "structure": {"cell": {"a": 15.232, "b": 5.456, "c": 17.123, "beta": 104.6}, "sites": [["Bi", "4c", 0.0219, 0, 0.4039], ["Bi", "4c", 0.0278, 0.543, 0.7444], ["Bi", "4c", 0.0709, 1.0072, 0.924], ["Bi", "4c", 0.0958, 0.5032, 0.0881], ["Bi", "4c", 0.1429, 0.0201, 0.244], ["Bi", "4c", 0.2083, 0.4855, 0.3904], ["Zn", "4c", 0.1893, 0.9761, 0.77], ["P", "4c", 0.1389, 0.4371, 0.5754], ["P", "4c", 0.2163, 0.4667, 0.8979], ["O", "2a", 0, 0.26, 0], ["O", "2a", 0, 0.7502, 0], ["O", "4c", 0.0229, 0.7373, 0.1612], ["O", "4c", 0.0327, 0.2333, 0.1595], ["O", "4c", 0.0516, 0.3837, 0.6044], ["O", "4c", 0.0688, 0.911, 0.7099], ["O", "4c", 0.0924, 0.7201, 0.3375], ["O", "4c", 0.0944, 0.2102, 0.3365], ["O", "4c", 0.1409, 0.2719, 0.5026], ["O", "4c", 0.1438, 0.7087, 0.5553], ["O", "4c", 0.1754, 0.6945, 0.8462], ["O", "4c", 0.176, 0.4502, 0.9706], ["O", "4c", 0.1808, 0.2386, 0.8438], ["O", "4c", 0.1795, -0.0239, 0.0835], ["O", "4c", 0.2063, 0.4034, 0.2646], ["O", "4c", 0.2222, 0.3598, 0.6449]], "relaxed_in": "r²SCAN", "starting_structure": "a calculated one from the Materials Project"}, "ground_state": {"method": "r²SCAN", "program": "our DFT code", "energy_above_hull_meV_per_atom": 0, "magnetic_order": "none"}, "notes_on_the_results": {"notes": ["Aligned by the mean electrostatic potential, HSE06's valence-band top lies 0.60 eV below r²SCAN's, and its conduction-band bottom 0.22 eV above r²SCAN's, whose gap is 3.24 eV with the supercell's settings. These values leave out spin–orbit coupling, which narrows the ground state's gap by 0.39 eV. Unless it is said below, a deep level stays put while those edges move, so its depth changes by that edge's shift.", "At a charge of +1, it has 4 O at 1.73 to 1.78 Å, where Zn had 4 O at 1.87 to 2.06 Å. At a charge of −1, it has 4 O at 1.72 to 1.81 Å, where Zn had 4 O at 1.87 to 2.06 Å. At a charge of 0 the defect has the localised electron. 28% of its orbital is on one Bi. The Bi's 5 bonds to O, of 2.24 to 2.57 Å, change by between −0.02 and +0.17 Å.", "At a charge of −1 the extra electrons spread widely from each of the search's usual starting structures that settled in PBEsol, whose conduction band lies too low. So four distorted starting structures were relaxed again at a k-point where that band lies 0.22 eV higher. The lowest structure that kept those electrons localised was relaxed in r²SCAN at the usual k-point, and kept them there too.", "These further numbers aren't settled. The distortion that traps the electron costs 0.55 eV, so that its light would peak at 3.42 eV.", "At a charge of 0 the electron is loosely trapped. In our tests such ones came out up to 1.1 eV deeper than in HSE06, so that charge's energy and levels aren't settled.", "These numbers aren't settled, and are only for information. The charges that came out stable are +1, 0 and −1. With the Fermi level at the valence-band top, the formation energy came out at 1.11 eV at a charge of 0. A localised carrier's energy is from an orbital of the distorted cell without it, and moves with its band edge from r²SCAN to HSE06. Counted from the valence-band top, the runs put the level (+1/0) at 3.96 eV and the level (0/−1) at 3.98 eV.", "O₂ is taken as no richer than at 1000 K and 1 bar, and all else is at 0 K. With the Fermi level less than 2.86 eV above the valence-band top its energy is below zero, so it would form until it had pushed the Fermi level back.", "The remaining notes are on the crystal's structure and ground state.", "The ground state's band edges weren't searched for again with spin–orbit coupling, so its gap with that may be too wide.", "Without spin–orbit coupling, a wide gap in r²SCAN of an oxide of Bi is typically within about 10% of the measured edge of absorption."]}, "run_times": {"this_property": ["Our DFT code, r²SCAN single point, 2 runs (48 atoms): 20 s (25 k-points) and 49 s (80 k-points) on 16 vCPUs (AMD EPYC).", "Our DFT code, HSE06 single point with band energies (48 atoms, 12 k-points, bands at 5 k-points): 7.1 min on 32 vCPUs (AMD EPYC).", "Our DFT code, r²SCAN single point with band energies (48 atoms, 36 k-points, bands at 4 k-points): 28 s on 16 vCPUs (AMD EPYC).", "Our DFT code, r²SCAN DFPT Γ-point phonons, permittivity and Born charges with their ground state (48 atoms, 25 k-points, further k-points of its own for the field's response): 9.5 min on 16 vCPUs (AMD EPYC).", "pydefect, finite-size charge corrections, 14 runs: 2 to 11 s each on 4 vCPUs (AMD EPYC), summing to 56 s.", "Its runs, timed or not, include those on the perfect crystal, and any on an element, but not those behind its hull of competing phases."]}}